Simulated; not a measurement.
{"formula": "GdAlO3", "space_group": "Pnma", "property": "the electronic and static permittivities, Born charges and optical vibrations at Γ", "method": {"name": "the dielectric response, starting from the crystal as relaxed in r²SCAN+D3", "program": "our DFT code", "run_in": "r²SCAN+D3, with HSE06's ε∞", "as_run": ["Our DFT code calculated the vibrations at Γ and the Born charges in r²SCAN+D3, from the forces and the Berry phases with atoms moved, for the relaxed crystal, in its magnetic order. Perturbation theory here doesn't take that functional with spin, so the electronic permittivity is HSE06's, on the same structure. In our tests HSE06's electronic permittivity was 5% below the measured one in MnO, and 7 to 25% below PBEsol+U's in four oxides."], "by_quantity": ["birefringence: HSE06, on the structure from r²SCAN+D3, of the electrons alone, at long wavelengths; in size", "electronic permittivity: HSE06, on the structure from r²SCAN+D3", "refractive index: HSE06, on the structure from r²SCAN+D3, of the electrons alone, at long wavelengths"], "in_general": "Perturbation theory gives the electronic permittivity and, except in most magnets, the Born charges. Where it can't take the ground state's functional, another stands in. Harmonic vibrations give the ions' part. Against measurements, r²SCAN's electronic permittivity was typically 5% off (HSE06's 2%), at worst 31% high or 66% low, and the top frequency 3%. Across 120 crystals, r²SCAN's static permittivity was typically 4% off below 20, and 21% above. Our DFT code gives the electrons' response and force constants. A repeat uses VASP. Our own scripts take slopes where runs give only forces or Berry phases, impose symmetry and sum rules, find the modes, and apply Gonze and Lee's formulas."}, "notes": ["Our DFT code calculated the vibrations at Γ and the Born charges in r²SCAN+D3, from the forces and the Berry phases with atoms moved, for the relaxed crystal, in its magnetic order. Perturbation theory here doesn't take that functional with spin, so the electronic permittivity is HSE06's, on the same structure. In our tests HSE06's electronic permittivity was 5% below the measured one in MnO, and 7 to 25% below PBEsol+U's in four oxides."], "structure": {"cell": {"a": 5.283, "b": 7.419, "c": 5.233}, "sites": [["Gd", "4c", 0.038, 0.25, 0.4915], ["Al", "4a", 0, 0, 0], ["O", "4c", 0.4859, 0.25, 0.5735], ["O", "8d", 0.2156, 0.5391, 0.7161]], "relaxed_in": "r²SCAN+D3", "starting_structure": "a measured one from the Crystallography Open Database"}, "values": {"electronic_permittivity": "3.93 (in HSE06, on the structure from r²SCAN+D3)", "static_permittivity": 18.7, "refractive_index": "1.982 (in HSE06, on the structure from r²SCAN+D3)", "birefringence": "0.029 (in HSE06, on the structure from r²SCAN+D3)", "lowest_optical_vibration_at_Γ_in_cm⁻¹": "95 (in r²SCAN+D3)", "highest_vibration_at_Γ_without_the_longitudinal_shift_in_cm⁻¹": "759 (in r²SCAN+D3)", "highest_vibration_at_Γ_with_the_longitudinal_shift_in_cm⁻¹": 766}, "notes_on_the_results": {"notes": ["Electronic permittivity ε∞, with the ions held: 3.93 along a, 3.87 along b and 3.99 along c, with a mean of 3.93. Well below the gap and above the vibrations, the mean gives a refractive index of 1.982, and the birefringence is 0.029.", "Born charges in e, as means over directions: Gd +4.09, Al +2.97, O1 −2.36 (principal values −2.61, −2.34 and −2.12), O2 −2.35.", "Static permittivity, with the ions free and the cell held: 19.5 along a, 17.8 along b and 18.8 along c, with a mean of 18.7. Of the 14.8 that the ions add to the mean, 3.28 comes from the vibration at 203 cm⁻¹ (kinetic energy 49% O, 34% Gd and 17% Al), 3.17 from that at 210 cm⁻¹ (51% O, 31% Gd and 18% Al) and 3.11 from that at 204 cm⁻¹ (53% O, 30% Gd and 17% Al). The lowest vibration that adds 0.1 or more is at 132 cm⁻¹ (90% Gd), and adds 0.32. The polar vibrations' mean frequency, weighted by what each adds and taken over inverse squares, is 234 cm⁻¹.", "Optical vibrations at Γ, without the longitudinal shift, run from 95 to 759 cm⁻¹, and number 57. The lowest one's kinetic energy is 93% Gd, and the highest one's 100% O. With the field that a long polar wave brings, the highest frequency in any direction is 766 cm⁻¹, and that vibration's kinetic energy is 65% O and 32% Al.", "For comparison, the crystal was relaxed again and calculated wholly in PBEsol, without dispersion forces. Its volume there is 0.5% larger. That gives a mean electronic permittivity of 4.57 and a static one of 19.9, with the lowest vibration at 95 cm⁻¹."]}, "run_times": {"this_calculation": ["Our DFT code, r²SCAN+D3 finite-difference Γ-point phonons with their ground state (20 atoms, 54 k-points, spin-polarised): 9.1 min on 16 vCPUs (Intel Xeon).", "Our DFT code, r²SCAN+D3 single point with Berry-phase polarisation (20 atoms, 75 k-points, spin-polarised): 78 s on 4 vCPUs (AMD EPYC).", "Our DFT code, r²SCAN+D3 single point with Berry-phase polarisation, 17 runs (20 atoms, 75 k-points, spin-polarised): 32 s to 2.1 min each on 16 vCPUs, summing to 19 min.", "Our DFT code, HSE06 single point (20 atoms, 18 k-points, spin-polarised): 2.6 min on 16 vCPUs (Intel Xeon).", "Our DFT code, HSE06 DFPT permittivity and Born charges with their ground state (20 atoms, 18 k-points, spin-polarised): 6.5 min on 16 vCPUs (AMD EPYC).", "Our DFT code, PBEsol single point, 2 runs (20 atoms, spin-polarised): 47 s (54 k-points) and 1.9 min (200 k-points) on 4 vCPUs (Intel Xeon).", "Our DFT code, PBEsol relaxation (20 atoms, 54 k-points, spin-polarised, 6 steps): 95 s on 16 vCPUs (Intel Xeon).", "Our DFT code, PBEsol single point with band energies, 3 runs (20 atoms, 200 k-points, spin-polarised): from 19 s (bands at 21 k-points) to 37 s (bands at 81 k-points) on 16 vCPUs (AMD EPYC), summing to 77 s.", "Our DFT code, PBEsol DFPT Γ-point phonons, permittivity and Born charges with their ground state (20 atoms, 54 k-points, 96-point k-mesh for the field's response in a reduced basis, spin-polarised): 4.7 min on 16 vCPUs (AMD EPYC).", "Together these used 12 vCPU-hours."]}}